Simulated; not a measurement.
{"step": "AlHF2* → AlHF* + F*", "face": "RuAl(100)", "about": "Part of a network of reactions for the thermal atomic layer deposition of RuAl on itself. The slab was cut from the crystal at rev-vdW-DF2's lattice (a = 2.993 Å), and is 8.8 Å thick, with its lowest 57% of atoms held and Al outermost. In rev-vdW-DF2 it had the lowest surface energy of 8 endings of 5 low-index faces that aren't polar, each in its smallest cell, at chemical potentials midway between those of the film's equilibria with its two neighbouring solids. In rev-vdW-DF2's tests of this slab with Cl, CO and an adatom, a finer k-mesh than the energies' moved an energy of adsorption by up to 0.02 eV (0.9%), a wider cell (where the site was the same) by 0.02 eV (0.9%), and more held layers by 0.02 eV (1.2%), where the percentages are of those energies' mean size.", "method": "Plane-wave PAW DFT in our DFT code. rev-vdW-DF2 made the structures and vibrations, from starts that learned potentials proposed, and r²SCAN+rVV10, optB88-vdW and RPBE are single points on those structures. optB88-vdW is close kin to rev-vdW-DF2, so their agreement shows little, and RPBE has no dispersion, so it binds large fragments too weakly. A star marks what is adsorbed. Each fragment is alone in its cell on a clean face, where a film that grows is crowded and rough. Energies are electronic, with no zero-point energy unless they say so. The slab is Al48Ru36, with its lowest 48 atoms held, in a cell of 1.07 nm² by 25 Å, with a dipole correction. Its k-mesh is 2×2 shifted for structures and 3×3 for energies, which are extrapolated from a Gaussian smearing of 0.2 eV. Each energy had a search for lower electronic states. rev-vdW-DF2's also tested for a magnet, and the other methods have spin only where it found one. Wavenumbers are with the slab held still, so by the reduced mass the stretch of a bond to one of its atoms is too low, by up to about half where that atom is much the lighter. Reactants and products are each at their lowest found, and apart, from runs that aren't among those timed here. Free molecules and solids were relaxed in rev-vdW-DF2 too, in cells and meshes of their own, and each method has one cutoff for them and the slab. Atoms count as bonded within 1.22 times the sum of their covalent radii plus 0.1 Å, and hollows of different stacking aren't told apart.", "search": "The learned potential PET-MAD began 18 scans and 40 guesses with the bonds half made, and refined the lowest, which it also tried at 24 other places. Another learned potential climbed from 32 copies of the lowest tops. DFT tried 2 of the lowest paths, and a lower one may exist. Moves between sites and conformers are taken to be faster than the step. One calculator jumped between all these structures, which is the likely cause of any warning on its trajectory's energy.", "known_errors": ["Against 15 barriers of small molecules on Ru, Rh, Ir and NiAl, derived from measurements (three are those of functionals that match molecular beams, one of them RPBE), the mean absolute error was 0.41 eV (46% of the mean size) in rev-vdW-DF2, 0.50 (55%) in r²SCAN+rVV10, 0.35 (39%) in optB88-vdW and 0.16 (18%) in RPBE. On average rev-vdW-DF2 put the 7 from the gas 0.56 eV (77%) too low, the 5 splittings on the surface 0.29 eV (31%) too low and the 3 recombinations 0.28 eV (22%) too high. In rev-vdW-DF2, 29 differences between them of over 0.2 eV (0.87 on average) were 58% off, and 86% had the right sign. So rev-vdW-DF2 missed our pass mark (0.2 eV and 25%, with differences under 50% off and 85% right in sign). RPBE met it. Trends between faces are barely tested. No measured case had a halogen, a precursor or a large ligand, or was on Mo or a silicide.", "In all 26 whole reactions that were checked against tabulated enthalpies (of metal halides, carbonyls and RuO₄), all four methods put the way from the gaseous precursor to the film too far uphill, by a mean 1.6 to 1.9 eV a molecule (47% to 57% of the mean size). Their spread doesn't show this error, and how it's shared among the steps is unknown.", "A random 162 steps were searched again on PET-MAD alone, about three times as hard and from another seed. In rev-vdW-DF2 its top was over 0.1 eV lower (about 14% of a typical barrier) in 24, and that much higher in 11. Only 10 of the lower ones were converged saddles that lead to the products, and those were at most 0.5 eV lower.", "As a test of the program alone, VASP made r²SCAN+rVV10 single points on the same structures for 1099 steps of smaller fragments without spin. Its barriers differed from our DFT code's by a mean 0.004 eV (0.6% of their mean size), and by at most 0.03."], "outcome": "The top is a saddle that was converged on DFT's forces, with a negative curvature along its mode. DFT relaxations from its two sides gave the structures before and after it. Those could stop at 0.05 eV/Å, so either may be a shelf and no true minimum.", "top_above_the_reactants_eV": {"rev-vdW-DF2": 0.91, "r²SCAN+rVV10": 1.21, "optB88-vdW": 0.91, "RPBE": 0.87, "range": "0.34 eV, 35% of their mean size (0.30 eV without RPBE)"}, "top_above_the_free_molecule_eV": {"rev-vdW-DF2": -1.52, "r²SCAN+rVV10": -1.53, "optB88-vdW": -1.57, "RPBE": -0.99, "range": "0.58 eV, 41% of their mean size (0.05 eV without RPBE)", "signs": "agree"}, "reaction_energy_eV": {"rev-vdW-DF2": 0.5, "r²SCAN+rVV10": 0.82, "optB88-vdW": 0.49, "RPBE": 0.37, "range": "0.45 eV, 83% of their mean size (0.33 eV without RPBE)", "signs": "agree"}, "rates": {"about": "By transition-state theory, at kT/h over the highest in free energy of the top and the two sides, with no tunnelling, diffusion or count of equivalent paths. Where two fragments meet, a constant is per site, and is to be multiplied by both coverages. The adsorbate's atoms vibrate harmonically on a rigid slab, with imaginary modes and those under 50 cm⁻¹ raised to that, which understates the entropy of what is loosely bound.", "°C": [200, 300, 400], "forward": {"rev-vdW-DF2_zero_point_change_to_the_top_eV": -0.02, "rev-vdW-DF2_prefactor_over_the_top_at_300_°C_per_s": "7.8e+12", "log10_rate_constant_per_s": {"rev-vdW-DF2": [3.4, 5.1, 6.2], "r²SCAN+rVV10": [0.2, 2.4, 4.0], "optB88-vdW": [3.4, 5.1, 6.3], "RPBE": [3.8, 5.4, 6.5], "range": [3.6, 3.0, 2.5], "range_without_RPBE": [3.2, 2.7, 2.3]}}, "backward": {"rev-vdW-DF2_zero_point_change_to_the_top_eV": 0.0, "rev-vdW-DF2_prefactor_over_the_top_at_300_°C_per_s": "1.7e+12", "log10_rate_constant_per_s": {"rev-vdW-DF2": [7.9, 8.6, 9.2], "r²SCAN+rVV10": [8.0, 8.8, 9.3], "optB88-vdW": [7.8, 8.6, 9.1], "RPBE": [6.9, 7.9, 8.5], "range": [1.1, 0.9, 0.8], "range_without_RPBE": [0.2, 0.2, 0.2]}}, "from_the_gas": {"about": "Of an ideal gas that is trapped at every collision, and then either leaves or takes this step, on 15 sites a nm².", "collisions_per_site_and_s_at_10_Pa": [9900.0, 9000.0, 8300.0], "log10_chance_per_collision": {"rev-vdW-DF2": [0.0, 0.0, 0.0], "r²SCAN+rVV10": [0.0, 0.0, 0.0], "optB88-vdW": [0.0, 0.0, 0.0], "RPBE": [0.0, 0.0, 0.0], "range": [0.0, 0.0, 0.0], "range_without_RPBE": [0.0, 0.0, 0.0]}}}, "in_rev-vdW-DF2": {"apart": {"AlHF2*": "Al to 4 Al and 1 Ru; F to 1 Al (×2)", "AlHF*": "Al to 4 Al and 1 Ru; F to 1 Al; H to 1 Al", "F*": "F to 1 Al"}, "along_the_path": {"before": {"eV_against_the_top_on_the_structures_mesh": -0.95, "parting_Al1–F2_Å": 1.83, "bonded": "Al to 4 Al and 1 Ru; F to 1 Al (×2)"}, "top": {"eV_against_the_top_on_the_structures_mesh": 0.0, "parting_Al1–F2_Å": 3.39, "bonded": "Al to 4 Al and 1 Ru; F to 2 Al; F to 1 Al; H to 1 Al"}, "after": {"eV_against_the_top_on_the_structures_mesh": -0.03, "parting_Al1–F2_Å": 3.66, "bonded": "Al to 4 Al and 1 Ru; F to 2 Al; F to 1 Al; H to 1 Al"}}, "at_the_top": {"bonds_to_the_slab_Å": {"Al1–Al(s)": [2.62, 2.64, 2.88, 3.02], "Al1–Ru(s)": [2.91], "F2–Al(s)": [1.82, 2.26], "F3–Al(s)": [1.87], "H4–Al(s)": [1.76]}, "own_bonds_Å": {"Al1–F3": 1.89, "Al1–H4": 1.74}, "bader_charge_e": -1.87, "bader_charges_e": {"Al1": 0.9, "F2": -0.94, "F3": -0.97, "H4": -0.86}, "work_function_eV": {"clean": 3.36, "with_it": 4.1}, "d_band_centre_of_the_bonded_atoms_when_clean_eV": -1.24, "largest_move_of_a_slab_atom_Å": 0.18, "wavenumbers_cm-1": "93i 138 145 156 175 240 312 409 429 671 1179 1301", "structure_Å": "Al1 0.00 0.00 1.82; F2 3.37 -0.33 1.57; F3 0.62 -1.78 1.96; H4 -1.66 -0.51 1.84; Ru(s) 0.28 -0.13 -1.08; Al(s) 0.71 -2.24 0.15; Al(s) -0.10 2.02 0.16; Al(s) 2.47 0.28 0.11; Al(s) -1.92 -0.58 0.10; Al(s) 4.74 -1.30 0.05"}}, "notes": ["No barrier was sought between the gas and its adsorbed state."], "run_times": ["a search for a fragment's poses with the learned potential PET-MAD (88 atoms): 366 s on 16 vCPUs (AMD EPYC).", "a search for a step's saddles with the learned potential PET-MAD (88 atoms): 415 s on 16 vCPUs (AMD EPYC).", "rev-vdW-DF2 search for a saddle and its ends in our DFT code, with the learned potential PET-MAD choosing the steps, 2 runs (88 atoms): 344 to 1,765 s each on 16 vCPUs (AMD EPYC).", "rev-vdW-DF2 relaxation of a slab in our DFT code (84 atoms): 28 s on 16 vCPUs (AMD EPYC).", "rev-vdW-DF2 single point on a slab in our DFT code, with a search for lower electronic states, 3 runs (84 to 88 atoms): 19 to 277 s each on 16 vCPUs (AMD EPYC).", "r²SCAN+rVV10 single point on a slab in our DFT code, with a search for lower electronic states, 2 runs (84 to 88 atoms): 89 to 159 s each on 16 vCPUs (AMD EPYC).", "optB88-vdW single point on a slab in our DFT code, with a search for lower electronic states, 2 runs (84 to 88 atoms): 42 to 45 s each on 16 vCPUs (AMD EPYC).", "RPBE single point on a slab in our DFT code, with a search for lower electronic states, 2 runs (84 to 88 atoms): 21 to 26 s each on 16 vCPUs (AMD EPYC).", "searches for saddles and their ends with a learned potential, and not DFT (88 atoms): 40 s on one shared H100.", "rev-vdW-DF2 force constants of an adsorbate by finite differences in our DFT code (88 atoms): 401 s on 16 vCPUs (Intel Xeon)."]}